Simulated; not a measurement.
{"material": "amorphous SiO₂/largely crystalline HfO₂ with an oxide layer of 75% Ac and 25% Pm", "family": "dipole layers between amorphous silica and largely crystalline hafnia", "design": {"dopant": "Ac", "codopant": "Pm", "share": 25}, "added_cations_1e14_per_cm2": {"Ac": 5.44, "Pm": 1.81}, "method": "Learned potentials made this structure. NEP89 quenched the two films, and PET-MAD relaxed them, and then, with every mass set to 25 u, melted the middle of the stack at 5000 K, held it at 3200 K for 4.5 ps, cooled it to 1400 K in 9 ps and then to 100 K, and relaxed it. r²SCAN in our DFT code at 500 eV (PAW, Γ point, dipole correction) then relaxed it for up to 12 steps, towards 0.12 eV/Å. Atoms tagged 0 stayed where the potentials put them, and those tagged 2 moved as one body. The undoped stacks' and crystalline oxides' values were calculated beforehand in our DFT code, with the same PAW files. A threshold shift is the vacuum step of a blank, which is the same stack with a layer of HfO₂, less this stack's. The learned potential is poor for open 4f shells, so it melted La in place of Pm, and only the DFT relaxation tells the two apart. There Pm is trivalent, with its 4f electrons held in the core, so their levels are left out of the gap.", "check_against_measurements": "This method missed its check: for six elements, differences between mean shifts were 0.32 V off, where 0.25 was allowed and predicting no change gives 0.44. That supports a large change's direction, and not its size. The other quantities are unchecked. No measured shift was compared for Ac. No measured shift was compared for Pm.", "limits": "There is no silicon channel, gate metal or fixed charge, and the layer was put at the interface by hand. The potentials have no explicit long-range electrostatics. PET-MAD's energies favour large dipoles more than r²SCAN's do, so it probably exaggerates differences between layers. The slab's free faces can set its gap. The melt's height is fixed by an assumed volume for each oxide, which the added thickness mostly repeats.", "note": "This is one small glass. Its step scatters from glass to glass by 0.6 to 1.2 V, depending on the layer, so only the mean of many is a prediction. A state's shares are as our DFT code divides it among the atoms, and another division would give other shares.", "caution": "Some of these results are doubtful; see the notes after them.", "zero_of_the_shifts": "The blank only adds HfO₂ to HfO₂, which should shift nothing, yet its vacuum step lies 0.26 ± 0.05 V from that of the stack with no layer, for an unknown cause. So the zero of these shifts is unsure by about that much, and those from the blank were mostly more negative than the measured ones.", "threshold_shift_of_all_cells_V": {"mean": -0.536, "standard_error": 0.059, "cells": 127, "mean_from_the_stack_with_no_layer": -0.267}, "r2SCAN": {"vacuum_step_hafnia_less_silica_eV": -1.147, "slab_gap_eV": 3.85, "highest_filled_state_shares": {"Si": 0.01, "O": 0.92, "Hf": 0.02, "Ac": 0.03, "Pm": 0.02}, "lowest_empty_state_shares": {"Si": 0.0, "O": 0.44, "Hf": 0.56, "Ac": 0.0, "Pm": 0.0}, "threshold_shift_V": -0.828, "largest_force_left_eV_per_angstrom": 0.069, "dopants": {"Ac": {"effective_coordination_number": 6.25, "oxygen_bond_angstrom": 2.559, "share_of_its_oxygens_on_Si": 0.48, "share_of_its_oxygens_on_Hf": 0.59}, "Pm": {"effective_coordination_number": 4.59, "oxygen_bond_angstrom": 2.313, "share_of_its_oxygens_on_Si": 0.1, "share_of_its_oxygens_on_Hf": 0.8}}, "Si_O_Si_bridges": 42, "oxygens_on_one_Si": 12, "O_O_bonds": 0}, "structure_from_the_learned_potentials": {"cell_angstrom": [10.5, 10.5, 30.0], "elements": "Si Si O O O Si O Si Si O O Si O O Si O O O O O O Si O O Si Si Si Si O O O Si O O O O Si O Si O O O O O Si O O O Si O O Si O Si O O Si O O O Si O Si O O O O O Si O Si O O O O Hf O Hf O Hf O O Hf O Hf Hf O O Hf O O O Hf O Hf O Hf O O O Hf O Hf O Hf Hf O Hf O O O O O O O O O O O O Hf O O O O Hf Hf O O Hf O O O Hf Hf Hf O Hf O O Hf O O O O O O O O O Ac O O Pm Ac O Ac Ac Ac Pm O Ac O O", "tags": "01101100010001111011011010111101100111011111110010010011101000001100010021211111222212222112121221111122111221211121212122121212122221222111221111111111111111111111", "positions_angstrom": [[5.265, 9.789, 6.321], [7.546, 5.775, 9.407], [9.402, 9.588, 12.482], [4.364, 3.748, 6.726], [8.622, 5.263, 10.522], [4.049, 4.702, 15.116], [2.082, 4.79, 7.376], [4.171, 7.804, 8.334], [0.012, 1.104, 7.048], [3.042, 9.298, 12.026], [4.382, 6.175, 8.054], [0.307, 8.926, 6.056], [2.952, 1.602, 7.531], [1.437, 4.474, 13.19], [8.787, 9.514, 10.946], [8.477, 1.597, 12.654], [6.976, 4.422, 12.964], [5.263, 8.869, 7.698], [9.894, 3.07, 11.104], [9.03, 0.5, 10.362], [6.665, 4.502, 8.846], [3.677, 7.88, 11.479], [1.792, 2.929, 9.278], [0.81, 10.486, 6.16], [8.726, 1.922, 11.077], [8.231, 9.89, 6.293], [8.884, 0.295, 13.564], [6.704, 7.686, 11.721], [5.335, 3.911, 15.871], [4.31, 4.438, 13.513], [0.596, 0.721, 8.546], [6.116, 2.514, 15.426], [4.0, 6.264, 15.485], [3.448, 6.298, 5.685], [4.139, 8.991, 5.395], [7.537, 7.318, 13.051], [2.59, 0.386, 11.585], [7.447, 2.463, 10.292], [2.056, 1.378, 8.864], [2.755, 6.695, 12.036], [9.326, 8.384, 9.902], [10.075, 0.639, 14.59], [6.657, 6.768, 10.365], [1.406, 1.881, 20.366], [10.061, 4.544, 10.4], [3.607, 1.353, 12.336], [1.498, 8.148, 5.265], [10.365, 4.466, 8.853], [1.373, 5.854, 12.414], [6.758, 9.815, 5.634], [2.825, 8.132, 7.476], [6.131, 3.234, 9.775], [8.307, 6.558, 8.146], [2.994, 7.885, 5.868], [3.904, 7.983, 9.903], [2.758, 0.464, 9.977], [5.586, 3.708, 12.777], [8.932, 0.849, 6.685], [1.158, 0.538, 12.25], [9.318, 9.075, 5.367], [3.603, 5.219, 6.946], [0.397, 2.699, 6.937], [4.455, 2.186, 7.332], [5.073, 0.924, 6.495], [5.292, 3.521, 11.162], [0.7, 5.489, 10.981], [5.297, 2.321, 8.731], [10.45, 8.149, 7.475], [1.056, 3.74, 8.046], [5.142, 7.897, 12.197], [9.045, 8.014, 8.304], [8.076, 9.159, 7.726], [2.118, 5.675, 24.675], [1.262, 6.218, 16.761], [9.113, 5.675, 24.672], [7.66, 8.116, 15.05], [1.866, 8.762, 16.426], [3.58, 5.092, 19.904], [9.63, 8.349, 15.397], [3.645, 8.758, 19.988], [9.106, 2.865, 24.731], [2.112, 0.424, 24.681], [0.364, 1.716, 24.309], [0.368, 0.463, 22.726], [6.04, 9.722, 17.192], [9.12, 9.554, 23.212], [9.118, 0.426, 24.683], [0.363, 3.189, 22.923], [3.865, 6.964, 24.307], [5.714, 8.793, 15.404], [4.5, 6.96, 20.444], [5.615, 8.114, 24.734], [7.407, 3.334, 20.404], [5.611, 0.424, 24.668], [6.408, 6.86, 21.064], [7.373, 0.457, 22.725], [2.116, 4.302, 23.204], [9.135, 4.231, 21.047], [1.766, 4.761, 18.929], [1.204, 2.033, 16.759], [7.348, 0.156, 20.512], [5.826, 9.16, 20.996], [9.11, 4.3, 23.205], [7.351, 5.711, 22.725], [0.501, 3.698, 20.253], [3.941, 1.746, 20.728], [5.591, 1.098, 16.124], [5.608, 4.304, 23.208], [2.118, 2.867, 24.732], [7.715, 6.182, 15.653], [2.115, 8.117, 24.733], [8.746, 1.674, 20.253], [2.011, 9.589, 21.033], [5.984, 1.76, 20.824], [7.37, 8.435, 22.922], [9.079, 9.644, 21.025], [5.61, 5.672, 24.686], [4.486, 8.733, 17.971], [3.853, 0.455, 22.72], [10.194, 3.557, 18.418], [5.616, 9.546, 23.204], [5.608, 2.865, 24.732], [7.666, 2.77, 15.609], [3.866, 8.431, 22.914], [3.838, 0.286, 19.457], [3.86, 1.715, 24.301], [1.147, 4.157, 17.004], [3.862, 3.179, 22.907], [5.841, 4.733, 20.985], [7.364, 6.964, 24.309], [0.368, 8.435, 22.912], [0.37, 5.712, 22.72], [7.358, 3.185, 22.913], [0.345, 0.165, 20.519], [0.368, 6.968, 24.303], [2.117, 9.553, 23.206], [3.869, 5.708, 22.723], [3.027, 7.153, 17.099], [0.243, 10.252, 18.563], [7.628, 8.542, 17.107], [7.361, 1.718, 24.303], [9.12, 8.114, 24.735], [7.393, 6.715, 19.493], [2.28, 7.77, 18.961], [2.178, 4.345, 21.207], [10.227, 3.902, 15.639], [2.773, 3.89, 15.684], [0.384, 6.835, 13.223], [4.053, 3.211, 19.518], [7.593, 10.178, 14.288], [8.951, 5.027, 13.995], [4.2, 5.749, 18.088], [2.895, 0.314, 14.915], [2.546, 0.378, 17.229], [9.122, 1.832, 17.246], [7.312, 3.613, 18.51], [1.029, 8.992, 14.069], [10.235, 8.004, 17.67], [1.556, 2.293, 14.046], [6.518, 5.545, 17.545], [5.693, 2.336, 13.804], [4.983, 10.425, 13.749], [7.149, 0.228, 18.544], [7.203, 9.176, 11.213]]}, "structure_after_r2SCAN": {"cell_angstrom": [10.5, 10.5, 30.0], "elements": "Si Si O O O Si O Si Si O O Si O O Si O O O O O O Si O O Si Si Si Si O O O Si O O O O Si O Si O O O O O Si O O O Si O O Si O Si O O Si O O O Si O Si O O O O O Si O Si O O O O Hf O Hf O Hf O O Hf O Hf Hf O O Hf O O O Hf O Hf O Hf O O O Hf O Hf O Hf Hf O Hf O O O O O O O O O O O O Hf O O O O Hf Hf O O Hf O O O Hf Hf Hf O Hf O O Hf O O O O O O O O O Ac O O Pm Ac O Ac Ac Ac Pm O Ac O O", "tags": "01101100010001111011011010111101100111011111110010010011101000001100010021211111222212222112121221111122111221211121212122121212122221222111221111111111111111111111", "positions_angstrom": [[5.265, 9.789, 6.321], [7.55, 5.772, 9.402], [9.49, 9.581, 12.437], [4.364, 3.748, 6.726], [8.634, 5.279, 10.501], [4.222, 4.796, 15.018], [2.082, 4.79, 7.376], [4.171, 7.804, 8.334], [0.012, 1.104, 7.048], [3.126, 9.288, 12.003], [4.382, 6.175, 8.054], [0.307, 8.926, 6.056], [2.952, 1.602, 7.531], [1.546, 4.413, 13.056], [8.831, 9.522, 10.928], [8.514, 1.569, 12.614], [7.106, 4.416, 12.765], [5.263, 8.869, 7.698], [9.899, 3.09, 11.084], [9.058, 0.503, 10.318], [6.665, 4.502, 8.846], [3.745, 7.87, 11.471], [1.798, 2.929, 9.272], [0.81, 10.486, 6.16], [8.75, 1.922, 11.046], [8.231, 9.89, 6.293], [9.004, 0.29, 13.519], [6.762, 7.682, 11.701], [5.531, 4.02, 15.767], [4.477, 4.584, 13.418], [0.596, 0.721, 8.546], [6.263, 2.583, 15.31], [4.041, 6.354, 15.367], [3.448, 6.298, 5.685], [4.139, 8.991, 5.395], [7.613, 7.308, 13.006], [2.65, 0.357, 11.552], [7.461, 2.443, 10.259], [2.056, 1.378, 8.864], [2.817, 6.68, 11.982], [9.35, 8.381, 9.886], [10.195, 0.666, 14.529], [6.668, 6.785, 10.334], [1.871, 1.921, 20.202], [10.071, 4.569, 10.397], [3.673, 1.346, 12.263], [1.498, 8.148, 5.265], [10.365, 4.466, 8.853], [1.446, 5.836, 12.379], [6.758, 9.815, 5.634], [2.825, 8.132, 7.476], [6.149, 3.229, 9.759], [8.307, 6.558, 8.146], [2.994, 7.885, 5.868], [3.945, 7.998, 9.893], [2.779, 0.44, 9.936], [5.684, 3.762, 12.688], [8.932, 0.849, 6.685], [1.219, 0.492, 12.211], [9.318, 9.075, 5.367], [3.603, 5.219, 6.946], [0.397, 2.699, 6.937], [4.455, 2.186, 7.332], [5.073, 0.924, 6.495], [5.287, 3.531, 11.106], [0.688, 5.547, 10.961], [5.297, 2.321, 8.731], [10.45, 8.149, 7.475], [1.056, 3.74, 8.046], [5.204, 7.879, 12.19], [9.045, 8.014, 8.304], [8.076, 9.159, 7.726], [2.546, 5.758, 24.462], [1.365, 6.215, 16.802], [9.542, 5.758, 24.459], [7.77, 8.1, 14.99], [2.002, 8.706, 16.523], [3.916, 5.298, 19.713], [9.718, 8.413, 15.379], [4.096, 8.766, 19.85], [9.535, 2.949, 24.518], [2.541, 0.508, 24.468], [0.793, 1.8, 24.096], [0.797, 0.546, 22.513], [6.181, 9.779, 17.078], [9.549, 9.637, 22.999], [9.547, 0.509, 24.47], [0.792, 3.272, 22.71], [4.294, 7.048, 24.095], [5.841, 8.85, 15.33], [5.113, 7.029, 20.249], [6.044, 8.198, 24.522], [7.854, 3.368, 20.196], [6.04, 0.507, 24.455], [6.991, 6.858, 20.803], [7.802, 0.541, 22.512], [2.545, 4.386, 22.991], [9.556, 4.289, 20.867], [2.241, 4.592, 18.683], [1.477, 2.011, 16.654], [7.757, 0.217, 20.274], [6.228, 9.287, 20.79], [9.54, 4.383, 22.993], [7.78, 5.794, 22.512], [0.939, 3.718, 20.055], [4.361, 1.789, 20.484], [5.776, 1.177, 16.035], [6.037, 4.388, 22.995], [2.546, 2.95, 24.519], [7.928, 6.165, 15.582], [2.544, 8.2, 24.521], [9.2, 1.69, 20.067], [2.441, 9.651, 20.818], [6.428, 1.807, 20.598], [7.799, 8.518, 22.71], [9.488, 9.669, 20.834], [6.039, 5.756, 24.473], [4.584, 8.77, 17.82], [4.282, 0.539, 22.507], [10.491, 3.601, 18.309], [6.045, 9.629, 22.992], [6.037, 2.948, 24.519], [7.82, 2.856, 15.408], [4.295, 8.514, 22.702], [4.238, 0.358, 19.167], [4.289, 1.799, 24.088], [1.377, 4.144, 16.862], [4.291, 3.262, 22.694], [6.389, 4.806, 20.792], [7.793, 7.047, 24.097], [0.797, 8.518, 22.7], [0.799, 5.795, 22.508], [7.787, 3.268, 22.7], [0.733, 0.234, 20.317], [0.797, 7.052, 24.09], [2.546, 9.636, 22.993], [4.298, 5.791, 22.511], [3.176, 7.12, 17.072], [0.611, 10.233, 18.424], [7.653, 8.45, 17.051], [7.79, 1.802, 24.091], [9.549, 8.198, 24.522], [7.973, 6.68, 19.221], [2.838, 7.344, 19.15], [2.516, 4.554, 21.016], [10.419, 3.793, 15.531], [2.972, 3.935, 15.548], [0.498, 6.79, 13.257], [4.481, 3.375, 19.494], [7.728, 10.164, 14.261], [9.097, 4.914, 13.897], [4.635, 5.787, 17.884], [3.066, 0.187, 14.882], [2.708, 0.29, 17.145], [9.38, 1.889, 17.014], [7.672, 3.612, 18.314], [1.18, 8.972, 14.069], [10.218, 7.959, 17.629], [1.767, 2.248, 13.999], [6.825, 5.48, 17.405], [5.757, 2.4, 13.717], [5.15, 10.436, 13.626], [7.518, 0.226, 18.323], [7.241, 9.189, 11.204]]}, "notes_on_the_results": {"known_limit": "Where our DFT code holds a lanthanide's 4f shell in the core, it uses pslibrary's PAW files with an added f projector. That projector was set by agreement with VASP, so a repeat in VASP isn't wholly independent. "}, "run_times": ["melt and quench of 2 cells with the learned potential PET-MAD, 64 runs (164 atoms): 2,032 to 6,404 s each on 4 vCPUs (AMD EPYC, Intel Xeon).", "r²SCAN relaxation in our DFT code, 127 runs (164 atoms): 385 to 2,608 s each on 16 vCPUs (AMD EPYC, Intel Xeon).", "HSE06 single point in our DFT code, 4 runs (164 atoms): 927 to 1,540 s each on 16 vCPUs (AMD EPYC)."]}